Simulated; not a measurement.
{"formula": "TaV2O6", "space_group": "P1", "property": "piezoelectric response", "method": {"name": "r²SCAN+U (U = 1 eV on V), from the Berry phases and stresses of strained cells, the Born charges and the vibrations at Γ, at 0 K, with those charges from Berry phases, and with the electronic permittivity in HSE06, in its magnetic order", "program": "dft", "known_error": "In our tests of r²SCAN on three crystals like wurtzite, d₃₃ was 2 to 20% from the measured one, and a soft crystal's coefficients, or those whose electrons' and atoms' parts largely cancel, can be much further off; none of those tests was on a magnet."}, "notes": ["Perturbation theory here doesn't take r²SCAN with spin, so the electronic permittivity, on which k² and g rest in part, is HSE06's. In our tests HSE06's electronic permittivity was 5% below the measured one in MnO, and 7 to 25% below PBEsol+U's in four oxides.", "The coefficients are the independent ones of one domain, in Voigt's notation, with x along a and y in the plane of a and b. e is for a held strain, and d for a free crystal. Both change sign in the inverted crystal.", "The values leave out spin–orbit coupling.", "The remaining notes are on the crystal's structure and ground state.", "In our tests on oxides, the gap in r²SCAN with a U missed measured ones by 0.5 eV on average, and was about as often too wide as too narrow.", "r²SCAN+U can choose the wrong magnetic order, or give one to a crystal that really has none."], "caution": "The crystal's structure or ground state is in some doubt; see the notes after the results.", "values": {"largest_longitudinal_e_C_per_m2": 2.73, "largest_longitudinal_d_pC_per_N": 10.2, "largest_shear_d_pC_per_N": 13.6, "size_of_hydrostatic_d_pC_per_N": 8.3, "largest_longitudinal_g_mV_m_per_N": 61.4, "largest_thickness_coupling_k2_percent": 14.6, "largest_shear_thickness_coupling_k2_percent": 7.7, "largest_clamped_film_e31f_C_per_m2": 1.04, "largest_harvesting_figure_GPa": 5.5, "e_C_per_m2": {"e11": -2.55, "e12": -0.63, "e13": -0.42, "e14": -0.3, "e15": -0.27, "e16": -0.12, "e21": 0.2, "e22": -0.5, "e23": -0.81, "e24": -0.14, "e25": 0.02, "e26": -0.32, "e31": -0.93, "e32": -0.24, "e33": -0.63, "e34": -0.37, "e35": -0.27, "e36": 0.09}, "d_pC_per_N": {"d11": -9.9, "d12": 0.8, "d13": 1.9, "d14": -1.6, "d15": -0.9, "d16": -2.0, "d21": 2.7, "d22": -2.7, "d23": -2.8, "d24": -1.9, "d25": 1.8, "d26": -8.1, "d31": -3.0, "d32": 1.3, "d33": -1.2, "d34": -3.1, "d35": -2.4, "d36": 2.7}}, "structure": {"cell": {"a": 3.708, "b": 5.089, "c": 6.14, "alpha": 68.16, "beta": 79.1, "gamma": 73.69}, "sites": [["Ta", "1a", 0, 0, 0], ["V", "1a", 0.3345, 0.2139, 0.3706], ["V", "1a", 0.9623, 0.6925, 0.5636], ["O", "1a", 0.1171, 0.277, 0.6828], ["O", "1a", 0.1724, 0.6302, 0.2612], ["O", "1a", 0.4692, 0.1346, 0.052], ["O", "1a", 0.4871, 0.7583, 0.5433], ["O", "1a", 0.8872, 0.1132, 0.3366], ["O", "1a", 0.9274, 0.7621, 0.8555]], "relaxed_in": "r²SCAN+U (U = 1 eV on V)", "starting_structure": "a calculated one from the Alexandria database"}, "ground_state": {"method": "r²SCAN+U", "program": "dft", "energy_above_hull_meV_per_atom": 87, "magnetic_order": "antiferromagnetic"}, "notes_on_the_results": {"notes": ["Elastic constants, with the atoms free and no field: C₁₁ = 281, C₁₂ = 103, C₁₃ = 108, C₂₂ = 227, C₂₃ = 108, C₃₃ = 313, C₄₄ = 98.8, C₅₅ = 84.8 and C₆₆ = 48.1 GPa, among others.", "The longitudinal e is largest in size along (x, y, z) = (0.97, 0.00, 0.24), at −2.73 C/m². Of that, +0.05 comes from the electrons with the atoms held, and −2.78 from the atoms' shifts.", "A plate's most nearly longitudinal thickness vibration has a coupling k² of up to 14.6%, with the plate's normal along (x, y, z) = (1.00, 0.06, 0.06). Along it, the static permittivity with the cell held is 15.8, and the stiffness against stretching is 286 GPa. A shear thickness vibration's k² is up to 7.7%, with the normal along (x, y, z) = (0.58, −0.60, 0.55). Its motion is along (x, y, z) = (0.81, 0.32, −0.49), with an e of 1.18 C/m² in size and a stiffness at zero field of 91.1 GPa. The static permittivity along that normal is 20.6.", "In a film that its substrate holds in the plane, the transverse coefficient e₃₁,f, which is the charge on its faces for a stretch in the plane, is up to 1.04 C/m² in size, with the film's normal along (x, y, z) = (0.25, −0.29, 0.92). With that normal, e₃₁,f is −1.04 C/m² for a stretch along (x, y, z) = (0.94, −0.17, −0.31), against −0.05 for one across that. Of the −1.04, +0.18 comes from the electrons with the atoms held, and −1.22 from the atoms' shifts. The harvesting figure e₃₁,f²/ε is up to 5.5 GPa, with the normal along (x, y, z) = (0.20, −0.35, 0.92), where e₃₁,f is 1.03 C/m² in size and the film's relative permittivity is 21.9.", "In size, the largest longitudinal d is 10.2 pC/N, along (x, y, z) = (0.99, −0.06, 0.13). The largest voltage coefficient g of a plate with electrodes on its faces, which is d over the free crystal's permittivity, both along its normal, is 61.4 mV m/N, along (x, y, z) = (1.00, 0.07, 0.00). The largest shear coefficient of any cut is 13.6 pC/N in size, with the field along (x, y, z) = (0.58, −0.65, 0.48), and the shear in a plane that contains the field. The hydrostatic coefficient, which is the polarisation that an equal pressure on all sides gives, is 8.3 pC/N in size.", "For comparison, the crystal was relaxed again and calculated wholly in PBEsol, with a U of 2.4 eV on V. Its volume there is 0.5% smaller. Its gap on the k-mesh is then 1.17 eV. That gives a largest longitudinal e of 2.63 C/m² and d of 10.2 pC/N. That relaxation, and any run in PBEsol with phonons or Berry phases, count in this record's times, but not in its values.", "The remaining notes are on the crystal's structure and ground state.", "Another structure of this formula, one from Alexandria in space group Pmn2_1, lies 75 meV per atom below the crystal."]}, "run_times": {"this_property": ["r²SCAN+U finite-difference Γ-point phonons with their ground state (18 atoms, 120 k-points, spin-polarised): 25 min on 16 vCPUs (Intel Xeon).", "r²SCAN+U single point with Berry-phase polarisation, 68 runs (18 atoms, spin-polarised): from 34 s (180 k-points) to 2.5 min (252 k-points) on 16 vCPUs (Intel Xeon), summing to 88 min.", "HSE06 single point (18 atoms, 45 k-points, spin-polarised): 7.0 min on 16 vCPUs (Intel Xeon).", "HSE06 DFPT permittivity and Born charges with their ground state (18 atoms, 45 k-points, further k-points of its own for the field's response, spin-polarised): 6.5 min on 32 vCPUs (Intel Xeon).", "PBEsol+U single point, 4 runs (18 atoms, spin-polarised): from 18 s (36 k-points, light settings) to 25 s (48 k-points) on 4 vCPUs (Intel Xeon), summing to 88 s.", "PBEsol+U single point (18 atoms, 210 k-points, spin-polarised): 22 s on 16 vCPUs (Intel Xeon).", "PBEsol+U search for the lowest filling of the orbitals, 2 runs (18 atoms, 12 k-points, spin-polarised, light settings): 14 to 25 s each on 4 vCPUs (Intel Xeon).", "PBEsol+U relaxation (18 atoms, 48 k-points, spin-polarised, 7 steps): 20 s on 16 vCPUs (Intel Xeon).", "PBEsol+U single point with band energies, 3 runs (18 atoms, 210 k-points, spin-polarised): from 28 s (bands at 44 k-points) to 84 s (bands at 185 k-points) on 16 vCPUs (Intel Xeon), summing to 2.4 min.", "PBEsol+U DFPT Γ-point phonons, permittivity and Born charges with their ground state (18 atoms, 120 k-points, further k-points of its own for the field's response, spin-polarised): 6.5 min on 16 vCPUs (Intel Xeon).", "PBEsol+U single point with Berry-phase polarisation, 13 runs (18 atoms, 180 k-points, spin-polarised): 25 to 45 s each on 16 vCPUs (Intel Xeon), summing to 7.1 min.", "Together these used 40 vCPU-hours."]}}